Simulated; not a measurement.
{"formula": "IrPt3Si4", "space_group": "Pm", "property": "surface energy and work function", "of": {"face": "(0 0 1)", "terminations": ["Si, with Pt at 0.66 Å and Ir at 1.30 Å beneath it as cut", "Si, with Pt at 0.71 Å, Pt at 1.37 Å, Si at 2.06 Å, Si at 3.06 Å and Ir at 3.71 Å beneath it as cut"]}, "method": {"name": "r²SCAN on a slab", "program": "dft", "known_error": "In our r²SCAN tests, work functions were 0.2 eV too low on average and up to 0.7 (37 faces of 16 crystals), and five elements' mean surface energies within 21% of measurement; compounds' are untested."}, "notes": ["The surface stress is rough: in our test on one face of a metal, it went from 0.8 to 1.9 N/m with the mesh and the thickness.", "The cut breaks 15.2 Pt–Si (2.41 to 2.54 Å), 10.1 Pt–Pt (2.95 Å) and 5.1 Ir–Si (2.48 Å) bonds per nm², for the two new faces together.", "The slab's two sides differ, so its energy and stress are their means, and any pair of numbers is in the order of the terminations.", "The slab is bare and stoichiometric. A learned potential (PET-OMat) chose its cut and starting positions, from which r²SCAN relaxed it, with its middle held. A reconstruction may have been missed, and no other thickness was tried.", "The values leave out spin–orbit coupling."], "values": {"mean_surface_energy_J_per_m2": 1.82, "work_function_eV": [4.64, 4.82], "mean_tensile_surface_stress_averaged_over_directions_N_per_m": 0.6, "outer_atoms_move_out_from_slab_middle_A": [{"Si": -0.13}, {"Si": -0.04}]}, "structure": {"cell": {"a": 5.508, "b": 3.592, "c": 5.987, "beta": 90.37}, "sites": [["Ir", "1a", 0, 0, 0], ["Pt", "1a", 0.4996, 0, 0.1073], ["Pt", "1b", 0.4899, 0.5, 0.4989], ["Pt", "1b", 0.9918, 0.5, 0.6089], ["Si", "1a", 0.3135, 0, 0.7239], ["Si", "1a", 0.8245, 0, 0.3797], ["Si", "1b", 0.1668, 0.5, 0.2174], ["Si", "1b", 0.6853, 0.5, 0.8905]], "relaxed_in": "r²SCAN", "starting_structure": "a guess, made by putting other elements into another crystal's structure, and relaxing or resizing it with learned potentials", "slab": {"atoms": 24, "thickness_A": 18.0, "surface_cell": {"a": 3.59, "b": 5.51, "gamma": 90.0}}}, "ground_state": {"method": "r²SCAN", "program": "dft", "energy_above_hull_meV_per_atom": 0, "magnetic_order": "none"}, "notes_on_the_results": {"notes": ["Another cut of this face gives 1.7 J/m², as the mean of its two sides."]}, "run_times": {"this_property": ["The learned potential PET-OMat, first guess at the structure, which DFT may not use (8 atoms): 11 s on 4 vCPUs (AMD EPYC).", "The learned potential PET-OMat, screening and relaxations of candidate slabs, 3 runs (at most 112 atoms): from 37 s (1 face) to 3.0 min (14 faces) on 16 vCPUs, summing to 4.7 min.", "r²SCAN relaxation in a fixed cell, 5 runs (cell with vacuum): from 56 s (24 atoms, 77 k-points, 6 steps) to 3.5 min (48 atoms, 42 k-points, 8 steps) on 16 vCPUs (Intel Xeon), summing to 8.9 min.", "r²SCAN single point, 9 runs: from 26 s (8 atoms, 1,920 k-points) to 1.9 min (48 atoms, 80 k-points, cell with vacuum) on 16 vCPUs, summing to 9.2 min.", "Together these used 6.1 vCPU-hours.", "These runs were for 5 cuts of its faces together."]}}